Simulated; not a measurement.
{"formula": "CaSi(BO3)2", "space_group": "R-3", "property": "spin–orbit splittings at the band edges", "method": {"name": "r²SCAN with spin–orbit coupling", "program": "dft", "known_error": "In our tests on 11 semiconductors with no atom heavier than tellurium, r²SCAN's split-off energies were typically 5% under the measured ones (in Carrier and Wei, arXiv:cond-mat/0403409), while its gaps are usually too narrow, and its spin splittings have had only one test against measurement (Sakano et al., arXiv:1205.3005)."}, "notes": ["The bands, and so the gap, were made self-consistent with spin–orbit coupling, with no atom moved.", "The crystal has an inversion, which with time reversal keeps every level twofold, so no band's spins are split.", "Coordinates of k are in the reciprocal axes of the conventional cell.", "The remaining notes are on the crystal's structure and ground state.", "The gap in r²SCAN is typically 20 to 30% too narrow, by our tests."], "structure": {"cell": {"a": 4.616, "c": 15.314}, "sites": [["Ca", "3a", 0, 0, 0], ["Si", "3b", 0, 0, 0.5], ["B", "6c", 0, 0, 0.2307], ["O", "18f", 0.0102, 0.4048, 0.9016]], "relaxed_in": "r²SCAN", "starting_structure": "a calculated one from the Open Quantum Materials Database"}, "values": {"r²SCAN_gap_without_the_coupling_eV": 6.73, "r²SCAN_gap_with_the_coupling_eV": 6.73, "valence_top_at": "near k = (0.54, −0.46, 0.25)", "conduction_bottom_at": "zone-boundary point k = (0, 0, 1.5)", "valence_spin_splitting_meV": 0, "valence_spin_splitting_coefficient_α_eV_Å": 0, "conduction_spin_splitting_meV": 0, "conduction_spin_splitting_coefficient_α_eV_Å": 0}, "ground_state": {"method": "r²SCAN", "program": "dft", "energy_above_hull_meV_per_atom": 68, "magnetic_order": "none"}, "notes_on_the_results": {"notes": ["Without the coupling, neither edge is a threefold level that lies clear of the other bands, so no split-off energy is given."]}, "run_times": {"this_property": ["r²SCAN+SOC single point with band energies (10 atoms, 100 k-points, with a search for the band edges over many further k-points): 5 s on 16 vCPUs (AMD EPYC)."]}}